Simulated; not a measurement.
{"formula": "Sc3ZnAl3Ge2", "space_group": "P-62m", "property": "plasma frequency and Fermi velocity", "method": {"name": "r²SCAN", "program": "The DFT code and BoltzTraP2 26.3.1", "known_error": "In our tests on 28 metals, its plasma frequencies missed the measured ones by 13% in the median and were mostly too high, most of all in the magnets Fe and FeSn, at 1.7 and 2.6 times the measured."}, "notes": ["BoltzTraP2 interpolated the bands from 126 irreducible k-points. The sums over the Fermi surface are at 300 K, without spin–orbit coupling. The plasma frequency is Drude's, unscreened. All electrons are taken to have one mean free path λ, which isn't calculated. Correlations that make electrons heavier are left out."], "structure": {"cell": {"a": 6.797, "c": 3.948}, "sites": [["Sc", "3f", 0.4003, 0, 0], ["Zn", "1a", 0, 0, 0], ["Al", "3g", 0.7551, 0, 0.5], ["Ge", "2d", "1/3", "2/3", 0.5]], "relaxed_in": "r²SCAN", "starting_structure": "a calculated one from the Alexandria database"}, "values": {"plasma_frequency_eV": 3.17, "rms_fermi_velocity_1e5_m_per_s": 3.72, "resistivity_times_mean_free_path_1e-16_ohm_m2": 19.5, "lowest_plasma_frequency_eV": 2.87, "highest_plasma_frequency_eV": 3.31, "resistivity_times_mean_free_path_along_best_axis_1e-16_ohm_m2": 18.4, "resistivity_times_mean_free_path_along_worst_axis_1e-16_ohm_m2": 22.0}, "ground_state": {"method": "r²SCAN", "program": "dft", "energy_above_hull_meV_per_atom": 6, "magnetic_order": "none"}, "notes_on_the_results": {"notes": ["The plasma frequency is 3.31 eV in the ab plane and 2.87 along c, with a root mean square of 3.17. On their own k-mesh, these sums have 0.49 states per eV and atom at the Fermi level.", "The resistivity times λ is 18.4 × 10⁻¹⁶ Ω m² in the ab plane and 22.0 along c, with a harmonic mean of 19.5."]}, "run_times": {"this_property": ["r²SCAN single point with band energies, 2 runs (9 atoms, 360 k-points): 18 s (bands at 56 k-points) and 22 s (bands at 126 k-points) on 4 vCPUs (AMD EPYC).", "r²SCAN single point with band energies (9 atoms, 360 k-points, bands at 320 k-points): 18 s on 16 vCPUs (AMD EPYC).", "BoltzTraP2, band interpolation and Boltzmann transport, 2 runs (9 atoms, 4 bands): 4 s (56 irreducible k-points) and 4 s (126 irreducible k-points) on 4 vCPUs (AMD EPYC).", "Together these used 8.0 vCPU-minutes."]}}